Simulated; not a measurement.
{"formula": "Sr2GaAsSe5", "space_group": "Cmc2_1", "property": "surface energy and band edges", "of": {"face": "(1 0 0)", "termination": "half a plane of Sr2GaAsSe5, with Sr2GaAsSe5 at 2.02 Å beneath it as cut"}, "method": {"name": "r²SCAN+rVV10 on a slab", "program": "dft"}, "notes": ["The cut leaves half of one plane on each side, and a face that ends in a whole plane can have very different values.", "The cut breaks 10.5 Sr–Se (3.08 to 3.38 Å), 3.5 As–Se (2.67 to 2.83 Å) and 1.8 Ga–Se (2.45 Å) bonds per nm², for the two new faces together.", "The slab is bare and stoichiometric. A learned potential (PET-OMat) chose its cut and starting positions, from which r²SCAN+rVV10 relaxed it, with its middle held.", "The remaining notes are on the crystal's structure and ground state.", "The gap in r²SCAN+rVV10 is typically 20 to 30% too narrow, by our tests."], "caution": "Some of these results are doubtful; see the notes after them.", "values": {"surface_energy_J_per_m2": null, "ionisation_energy_eV": null, "electron_affinity_eV": null}, "structure": {"cell": {"a": 4.032, "b": 18.259, "c": 12.515}, "sites": [["Sr", "4a", 0, 0.1116, 0], ["Sr", "4a", 0, 0.1283, 0.378], ["Ga", "4a", 0, 0.4358, 0.2418], ["As", "4a", 0, 0.2183, 0.661], ["Se", "4a", 0, 0.0453, 0.6333], ["Se", "4a", 0, 0.2804, 0.0209], ["Se", "4a", 0, 0.3115, 0.3142], ["Se", "4a", 0, 0.3507, 0.6861], ["Se", "4a", 0, 0.4981, 0.905]], "relaxed_in": "r²SCAN+rVV10", "starting_structure": "a calculated one from the Alexandria database", "slab": {"atoms": 162, "thickness_A": 18.1, "surface_cell": {"a": 12.51, "b": 18.26, "gamma": 90.0}}}, "ground_state": {"method": "r²SCAN+rVV10", "program": "dft", "energy_above_hull_meV_per_atom": 16, "magnetic_order": "none"}, "notes_on_the_results": {"notes": ["More than 3.5 Å below the face, neighbouring atoms move 0.6 Å against each other as the slab relaxes, so it may no longer be a piece of this crystal. So its figures are unreliable, and none is given as a value."], "on_the_method": {"known_error": "None applies, since it gives no value."}}, "run_times": {"this_property": ["The learned potential PET-OMat, first guess at the structure, which DFT may not use (18 atoms): 12 s on 4 vCPUs (AMD EPYC).", "The learned potential PET-OMat, screening and relaxations of candidate slabs, 3 runs (at most 128 atoms): from 90 s (1 face) to 10 min (14 faces) on 16 vCPUs (AMD EPYC), summing to 13 min.", "r²SCAN+rVV10 relaxation in a fixed cell, 10 runs (cell with vacuum): from 73 s (36 atoms, 8 k-points, 7 steps) to 7.8 min (162 atoms, 2 k-points, 10 steps) on 16 vCPUs (Intel Xeon), summing to 35 min.", "r²SCAN+rVV10 single point, 14 runs: from 25 s (18 atoms, 84 k-points) to 6.5 min (162 atoms, 4 k-points, cell with vacuum) on 16 vCPUs, summing to 29 min.", "r²SCAN+rVV10 single point, 2 runs (18 atoms): 45 s (32 k-points) and 50 s (48 k-points) on 4 vCPUs (Intel Xeon).", "r²SCAN+rVV10 single point with band energies, 5 runs (cell with vacuum): from 3.5 min (54 atoms, 21 k-points, bands at 21 k-points) to 20 min (162 atoms, 4 k-points, bands at 9 k-points) on 16 vCPUs, summing to 46 min.", "r²SCAN+rVV10 single point with band energies, 2 runs (18 atoms, bands at 1 k-point): 38 s (20 k-points) and 64 s (60 k-points) on 4 vCPUs (Intel Xeon).", "HSE06 single point with band energies (18 atoms, 60 k-points, bands at 2 k-points): 38 s on 32 vCPUs (AMD EPYC).", "HSE06 single point, 3 runs (cell with vacuum): from 3.8 min (36 atoms, 8 k-points) to 5.1 min (108 atoms, 1 k-point) on 16 vCPUs (Intel Xeon), summing to 14 min.", "Together these used 37 vCPU-hours.", "These runs were for 5 cuts of its faces together."]}}